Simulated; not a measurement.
{"formula": "BiInS3", "space_group": "Pnma", "property": "point defect", "of": {"defect": "S on Bi's site"}, "method": {"name": "r²SCAN+rVV10 supercell at one k-point, searched from several starting structures in PBEsol, corrected for its size, and set against HSE06's band edges", "program": "VASP 6.6.1, with our DFT code for the band edges and the permittivity, and pydefect 0.10.1 for the correction", "known_error": "This sort of defect wasn't checked systematically, but donors' levels deeper than 0.1 eV were 0.4 eV from measured ones on average, and anion vacancies' 0.6 eV; formation energies were 0.5 eV off for Schottky and Frenkel pairs, nearly all in halides, and a like calculation of neutral oxygen vacancies was 0.8 eV off."}, "notes": ["Charges from +1 to −1 were calculated, in a supercell of 60 atoms whose images lie 10.1 Å apart. There, at one mean-value k-point, away from Γ, VASP relaxed nine defect structures with PBEsol, and then, with r²SCAN+rVV10, the best at each charge that the defect held. A relaxation stops, often at its first step in the second functional, once it is predicted to gain under 4 meV more in the first or 8 meV in the second, and that gain is counted. One that runs out of steps may have up to 50 meV left. The size correction (after Kumagai and Oba) uses a static permittivity of 18 to 35 by axis.", "The remaining notes are on the crystal's structure and ground state.", "Without spin–orbit coupling, the gap in r²SCAN+rVV10 of a compound of Pb, Bi or Po can be far wider than the real one, as it is in PbTe and Bi₂Te₃.", "With spin–orbit coupling a gap in r²SCAN+rVV10 is usually too narrow, so it needn't be nearer the real one than the gap without."], "caution": "Some of these results are doubtful; see the notes after them.", "values": {"host_band_gap_eV": 2.17, "stable_charges": [1, -1], "further_charges_may_be_stable": true, "transition_levels": [{"charges": "+1/-1", "above_valence_band_eV": 1.14, "below_conduction_band_eV": 1.04}], "formation_energy_with_fermi_level_at_valence_band_top_eV": {"+1": 0.31, "0": 1.48, "-1": 2.59}, "formation_energy_with_fermi_level_in_mid_gap_eV": 1.4, "growth_for_these_energies": {"favours_the_defect": "most", "chemical_potentials_from_elements_at_0_K_eV": {"S": 0.0, "Bi": -1.18}, "in_equilibrium_with": ["elemental S", "solid In₂S₃ from the Materials Project"]}, "opposite_growth": {"chemical_potentials_from_elements_at_0_K_eV": {"S": -0.79, "Bi": 0.0}, "in_equilibrium_with": ["elemental Bi", "solid Bi₃In₄S₁₀ from the Materials Project"], "adds_to_formation_energy_eV": 1.97}, "capture_of_a_carrier": {"charge_before": -1, "captures": "hole", "zero_phonon_line_eV": 1.11, "relaxation_energy_eV": 0.39, "mean_phonon_energy_meV": 19, "huang_rhys_factor": 20.3, "classical_barrier_to_nonradiative_capture_eV": 0.34, "emission_peak_if_radiative_eV": 0.72, "emission_width_at_300_K_eV": 0.34}}, "structure": {"cell": {"a": 9.333, "b": 3.903, "c": 13.11}, "sites": [["Bi", "4c", 0.0166, 0.25, 0.155], ["In", "4c", 0.1571, 0.25, 0.5428], ["S", "4c", 0.1605, 0.25, 0.9776], ["S", "4c", 0.3053, 0.25, 0.7095], ["S", "4c", 0.4965, 0.25, 0.1153]], "relaxed_in": "r²SCAN+rVV10", "starting_structure": "a calculated one from the Alexandria database"}, "ground_state": {"method": "r²SCAN+rVV10", "program": "our DFT code", "energy_above_hull_meV_per_atom": 0, "magnetic_order": "none"}, "notes_on_the_results": {"notes": ["Aligned by the mean electrostatic potential, HSE06's valence-band top lies 0.31 eV below r²SCAN+rVV10's, and its conduction-band bottom 0.15 eV above r²SCAN+rVV10's, whose gap is 1.72 eV with the supercell's settings. These values leave out spin–orbit coupling, which narrows the ground state's gap by 0.32 eV. Unless it is said below, a deep level stays put while those edges move, so its depth changes by that edge's shift.", "The level (+1/−1) takes more than one electron at once, but there the charge 0 lies 0.03 eV higher, so near that a negative U isn't shown.", "At a charge of +1, it has 3 S at 2.10 Å, where Bi had 6 S at 2.66 to 3.09 Å (of which 3 S are now 3.32 to 3.40 Å away), and lies 0.6 Å off the site. At a charge of −1, it has 3 S at 2.06 to 3.24 Å, where Bi had 6 S at 2.66 to 3.09 Å (of which 3 S are now 3.27 to 3.34 Å away), and lies 0.6 Å off the site.", "At a charge of −1 the defect can capture a hole from the valence-band top, which frees 1.11 eV. The atoms then move, by 5.5 amu^½ Å in mass-weighted distance, and give 0.39 eV to phonons, so the emission peaks at 0.72 eV. Of that relaxation, 0.13 eV is the correction for the cell's size, mostly for the ions' polarisation beyond it. The motion and its forces are only those within the cell. By the forces that set off that motion, the phonons' mean energy is 19 meV, and so the Huang–Rhys factor is 20. That makes the band 0.20 eV wide at half its height in the cold, and 0.34 eV at 300 K. The two states' parabolas cross 0.34 eV up, which is the classical barrier to capture without light. Any error in HSE06's gap passes into these energies. This capture is at the level (0/−1), 1.11 eV above the valence-band top and 1.06 eV below the conduction-band bottom. That isn't among the levels above, since the state at a charge of 0 misses being stable by 0.03 eV where it comes nearest. In that state, with one unpaired electron and 71% of the atoms' spin on two S, it has 3 S at 2.05 to 3.17 Å, where Bi had 6 S at 2.66 to 3.09 Å (of which 3 S are now 2.87 to 3.42 Å away), and lies 0.6 Å off the site. Stiff modes rule the phonons' mean energy, so the Huang–Rhys factor is a lower bound. In our tests in GaN, this method's emission peaks were 0.15 to 0.9 eV too low.", "Places off the site weren't searched at a charge of +1, and so small an ion may lie lower at one. Only the nearest neighbours are listed, so longer bonds may be left out.", "The remaining notes are on the crystal's structure and ground state.", "Learned potentials relaxed some other structures of this formula and put them higher, and DFT didn't calculate them, so one may still be lower."]}, "run_times": {"this_property": ["Our DFT code, r²SCAN single point, 2 runs (20 atoms): 10 s (20 k-points) and 20 s (84 k-points) on 4 vCPUs (AMD EPYC).", "Our DFT code, r²SCAN single point with band energies, 2 runs (20 atoms, 20 k-points): 10 s (bands at 32 k-points) and 13 s (bands at 67 k-points) on 16 vCPUs (AMD EPYC).", "Our DFT code, r²SCAN single point with band energies, 3 runs (20 atoms): from 15 s (20 k-points, bands at 10 k-points) to 16 s (20 k-points, bands at 17 k-points) on 4 vCPUs (AMD EPYC), summing to 46 s.", "Our DFT code, HSE06 single point with band energies (20 atoms, 24 k-points, bands at 3 k-points): 90 s on 32 vCPUs (AMD EPYC).", "Our DFT code, r²SCAN DFPT Γ-point phonons, permittivity and Born charges with their ground state (20 atoms, 36 k-points, further k-points of its own for the field's response): 70 s on 16 vCPUs (AMD EPYC).", "pydefect, finite-size charge corrections, 9 runs: 2 to 3 s each on 4 vCPUs (AMD EPYC), summing to 22 s.", "Its runs, timed or not, include those on the perfect crystal, and any on an element, but not those behind its hull of competing phases."]}}